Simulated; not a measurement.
{"formula": "Y4Ru3Zn", "space_group": "P4/mmm", "property": "plasma frequency and Fermi velocity", "method": {"name": "r²SCAN", "program": "The DFT code and BoltzTraP2 26.3.1", "known_error": "In our tests on 28 metals, its plasma frequencies missed the measured ones by 13% in the median and were mostly too high, most of all in the magnets Fe and FeSn, at 1.7 and 2.6 times the measured."}, "notes": ["BoltzTraP2 interpolated the bands from 1995 irreducible k-points. The sums over the Fermi surface are at 300 K, without spin–orbit coupling. The plasma frequency is Drude's, unscreened. All electrons are taken to have one mean free path λ, which isn't calculated. Correlations that make electrons heavier are left out."], "structure": {"cell": {"a": 4.836, "c": 6.903}, "sites": [["Y", "4i", 0, 0.5, 0.2419], ["Ru", "1a", 0, 0, 0], ["Ru", "1b", 0, 0, 0.5], ["Ru", "1c", 0.5, 0.5, 0], ["Zn", "1d", 0.5, 0.5, 0.5]], "relaxed_in": "r²SCAN", "starting_structure": "a calculated one from the Alexandria database"}, "values": {"plasma_frequency_eV": 4.39, "rms_fermi_velocity_1e5_m_per_s": 5.47, "resistivity_times_mean_free_path_1e-16_ohm_m2": 15.1, "lowest_plasma_frequency_eV": 4.0, "highest_plasma_frequency_eV": 5.08, "resistivity_times_mean_free_path_along_best_axis_1e-16_ohm_m2": 12.2, "resistivity_times_mean_free_path_along_worst_axis_1e-16_ohm_m2": 17.1}, "ground_state": {"method": "r²SCAN", "program": "dft", "energy_above_hull_meV_per_atom": 0, "magnetic_order": "none"}, "notes_on_the_results": {"notes": ["The plasma frequency is 4.00 eV in the ab plane and 5.08 along c, with a root mean square of 4.39. On their own k-mesh, these sums have 0.50 states per eV and atom at the Fermi level.", "The resistivity times λ is 17.1 × 10⁻¹⁶ Ω m² in the ab plane and 12.2 along c, with a harmonic mean of 15.1."]}, "run_times": {"this_property": ["r²SCAN single point with band energies, 2 runs (8 atoms, 256 k-points): 9 s (bands at 60 k-points) and 17 s (bands at 135 k-points) on 4 vCPUs (AMD EPYC).", "r²SCAN single point with band energies, 8 runs (8 atoms, 256 k-points): from 7 s (bands at 320 k-points) to 18 s (bands at 997 k-points) on 16 vCPUs (AMD EPYC), summing to 1.7 min.", "BoltzTraP2, band interpolation and Boltzmann transport, 5 runs (8 atoms): from 4 s (4 bands, 60 irreducible k-points) to 33 s (5 bands, 1,995 irreducible k-points) on 4 vCPUs (AMD EPYC), summing to 57 s.", "Together these used 33 vCPU-minutes."]}}